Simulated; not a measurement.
{"formula": "LaCuW2O8", "space_group": "P-1", "property": "electronic permittivity and Born charges", "method": {"name": "HSE06 perturbation theory, with the ions held, on the structure from r²SCAN", "program": "dft", "known_error": "In our tests of HSE06 on 19 crystals without moments, the electronic permittivity was typically 2% from the measured one, and at worst 35% too low."}, "notes": ["The indices and the reflectance, at normal incidence, hold well below the gap and above the vibrations, and the polarisability is by Clausius and Mossotti's relation. A single permittivity is a mean over directions, and the single index and the reflectance follow from the mean electronic permittivity. The principal indices are listed lowest first, and the birefringence is their spread.", "Tensors have x along a and y in the plane of a and b, and a Born tensor is that of the atom at its site's listed position, with a row for each direction of the field. An element's sites are numbered in the structure's order.", "The structure's stability wasn't tested in HSE06.", "The values leave out spin–orbit coupling.", "The remaining notes are on the crystal's structure and ground state.", "r²SCAN binds monovalent Cu in oxides too weakly against divalent Cu and the metal, by about 0.1 eV for each Cu atom in our test against measurement. So it makes Cu₂O unstable against CuO and Cu, though the real one is stable.", "r²SCAN puts Cu's and Ag's filled d levels too high, so such a compound's gap is typically 0.8 to 1.5 eV too narrow, and can close."], "structure": {"cell": {"a": 7.235, "b": 7.453, "c": 7.653, "alpha": 115.33, "beta": 115.44, "gamma": 90.98}, "sites": [["La", "2i", 0.1797, 0.2823, 0.4537], ["Cu", "2i", 0.2252, 0.6914, -0.0341], ["W", "2i", 0.2703, 0.2999, 0.0312], ["W", "2i", 0.3565, 0.9002, 0.7074], ["O", "2i", 0.052, 0.3092, 0.0883], ["O", "2i", 0.1495, 0.9962, 0.8041], ["O", "2i", 0.1802, 0.6476, 0.5567], ["O", "2i", 0.1987, 0.371, 0.8189], ["O", "2i", 0.2942, 0.9856, 0.5136], ["O", "2i", 0.3883, 0.1683, 0.2531], ["O", "2i", 0.4611, 0.5292, 0.2636], ["O", "2i", 0.4814, 0.8261, 0.0116]], "relaxed_in": "r²SCAN", "starting_structure": "a measured one from the Crystallography Open Database"}, "values": {"electronic_permittivity": 4.26, "refractive_index": 2.06, "principal_refractive_indices": [1.972, 2.09, 2.128], "birefringence": 0.156, "reflectance_below_the_gap": 0.121, "electronic_polarisability_Å3_per_formula_unit": 20.3, "electronic_permittivity_tensor": [[4.5, 0, 0.13], [0, 4.36, 0.05], [0.13, 0.05, 3.92]], "born_charges_e": [{"site": "La", "mean": 5.02, "tensor": [[4.96, 0.61, -0.07], [0.43, 4.78, 0.05], [0.71, -0.09, 5.32]]}, {"site": "Cu", "mean": 0.9, "tensor": [[0.97, -0.01, -0.09], [0.13, 1.25, 0.06], [-0.04, 0.06, 0.49]]}, {"site": "W1", "mean": 5.63, "tensor": [[5.48, -0.29, 0.1], [0.03, 5.62, -0.05], [-0.33, 0.14, 5.79]]}, {"site": "W2", "mean": 5.49, "tensor": [[5.66, -0.26, 0.57], [-0.7, 5.87, 0.42], [0.25, 0.36, 4.93]]}, {"site": "O1", "mean": -1.85, "tensor": [[-3.21, -0.44, 0.72], [-0.16, -1.05, 0.27], [0.59, 0.36, -1.3]]}, {"site": "O2", "mean": -2.45, "tensor": [[-2.77, 0.07, 0.01], [0.26, -2.32, -1.39], [-0.14, -1.23, -2.26]]}, {"site": "O3", "mean": -2.34, "tensor": [[-2.01, -0.62, -0.43], [-0.74, -3.3, -1.12], [-0.74, -1.2, -1.72]]}, {"site": "O4", "mean": -1.96, "tensor": [[-0.97, -0.03, 0.57], [-0.31, -2.26, 1.45], [0.45, 0.98, -2.65]]}, {"site": "O5", "mean": -1.83, "tensor": [[-0.8, 0, 0.05], [0.08, -2.84, 1.25], [0.11, 1.39, -1.84]]}, {"site": "O6", "mean": -2.44, "tensor": [[-3.53, 0.99, -0.11], [1.24, -2.1, 0.62], [0.18, 0.56, -1.67]]}, {"site": "O7", "mean": -2.06, "tensor": [[-1.63, -0.5, -1.28], [-0.59, -1.61, -1.06], [-1.16, -0.95, -2.95]]}, {"site": "O8", "mean": -2.11, "tensor": [[-2.15, 0.48, -0.04], [0.33, -2.03, -0.49], [0.12, -0.37, -2.14]]}]}, "ground_state": {"method": "r²SCAN", "program": "dft", "energy_above_hull_meV_per_atom": 13, "magnetic_order": "none"}, "run_times": {"this_property": ["HSE06 single point (24 atoms, 3×3×3 k-mesh): 28 s on 16 vCPUs (AMD EPYC).", "HSE06 DFPT permittivity and Born charges with their ground state (24 atoms, 3×3×3 k-mesh, further k-points of its own for the field's response): 2.4 min on 32 vCPUs (AMD EPYC).", "Together these used 84 vCPU-minutes."]}}